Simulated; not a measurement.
{"formula": "PuTiBr6", "space_group": "C2/m", "property": "Bader charges", "method": {"name": "r²SCAN+U+rVV10 (U = 1.4 eV on Ti), with Bader's analysis of the density", "program": "our DFT code", "known_error": "In our tests on over 100 crystals, our DFT code's and VASP's mean charges of an element differed by 0.01 e in the median, and by about 0.3 e at most, in perchlorates, where our DFT code's match a calculation with all the electrons."}, "notes": ["A Bader charge is not an oxidation state: in a salt it's usually smaller, and in an alloy it also counts how the atoms share the space.", "Our own script averages the atoms' charges, and gives any maximum of the density on a bond between two like atoms of a non-metal or metalloid to those atoms.", "The values leave out spin–orbit coupling.", "The remaining notes are on the crystal's structure and ground state.", "A partly filled 5f shell has several states in r²SCAN, and a calculation can end in one that is up to 0.1 eV per atom above the lowest, with another gap and another ranking of the magnetic orders.", "r²SCAN puts the filled 5f levels of plutonium too high and the empty ones too low, so the real gap may be much wider than r²SCAN's, as it was by 1.5 to 2 eV in our tests of three dioxides.", "With spin–orbit coupling a gap in r²SCAN+U+rVV10 is usually too narrow, so it needn't be nearer the real one than the gap without.", "r²SCAN+U+rVV10 can choose the wrong magnetic order, or give one to a crystal that really has none."], "caution": "The crystal's structure or ground state is in some doubt; see the notes after the results.", "values": {"mean_charges_e": {"Pu": 1.92, "Ti": 1.81, "Br": -0.62}, "mean_basin_volumes_Å3": {"Pu": 21.3, "Ti": 10.4, "Br": 36.4}}, "structure": {"cell": {"a": 6.776, "b": 11.543, "c": 6.713, "beta": 107.46}, "sites": [["Pu", "2a", 0, 0, 0], ["Ti", "2d", 0, 0.5, 0.5], ["Br", "4i", 0.255, 0, 0.7269], ["Br", "8j", 0.2207, 0.3383, 0.7366]], "relaxed_in": "r²SCAN+U+rVV10 (U = 1.4 eV on Ti)", "starting_structure": "a calculated one from the Alexandria database"}, "ground_state": {"method": "r²SCAN+U+rVV10", "program": "our DFT code", "energy_above_hull_meV_per_atom": 65, "magnetic_order": "ferromagnetic", "kind_of_order_is_decided_in_this_method": false}, "notes_on_the_results": {"notes": ["The remaining notes are on the crystal's structure and ground state.", "The ground state's moments on plutonium are the spins alone, without the orbital moments that spin–orbit coupling brings. The real moments on plutonium, and their order, may be quite different, or they may vanish.", "The magnetic order is undecided, since the lowest states are too close to rank with confidence."]}, "run_times": {"this_property": ["Our DFT code, r²SCAN+U+rVV10 single point with Bader charges (8 atoms, 180 k-points, spin-polarised): 41 s on 16 vCPUs (Intel Xeon)."]}}